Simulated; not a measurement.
{"formula": "Ba3SrLa2Te6", "space_group": "C2/m", "property": "orbital make-up of the electronic states", "method": {"name": "r²SCAN+rVV10, with Löwdin's projections of the states", "program": "our DFT code", "known_error": "In our tests on 61 crystals, our DFT code and VASP agreed within 0.05 eV on a centre and 1 point on a share nine times in ten, but another choice of orbitals often changes a share by 10 to 60% of itself, and typically moves a centre by 0.1 eV, or by 0.3 for an early metal's d and 0.7 for a metal's p."}, "notes": ["Our DFT code projects the states on free atoms' orbitals, made orthogonal by Löwdin's method, and our own script averages over energy, so counts and shares are approximate.", "A shell's centre is the mean energy of the middle 80% of its filled states, over all its element's atoms, and its marks are the means around their 10% and 90% points. Its count includes its share of the bonds, so a formally empty shell has one too.", "Energies are from the Fermi level, and states are counted down to −12 eV, or −17 for Ba 5p, La 5d, Te 5s and Te 5p. A shell may have gaps between its marks, so its centre is a mean and needn't be a level. Weight in a distant band can pull a mark far out, and the centre too.", "Densities of states are of both spins, and are converged to about 5%, except beside narrow peaks and in dips. Those at the Fermi level are averaged over about 0.1 eV, so beside a steep edge they take in its tail.", "The rest of the states lies in shells that aren't named, such as most elements' outer s, or in no orbital, as between the atoms. Most metals' empty p shells aren't projected on, so their neighbours' counts and shares take in part of that weight.", "The empty d shells of Ba and Sr are projected on for the shares, and not for the counts.", "The d shells of Ba, Sr and La are wide enough to take in part of the neighbours' states, so their weight in the filled states and at the Fermi level can be too high.", "The f shell of La is empty in the free atom, so its count is mixed in from other states, and its weight in the filled states and at the Fermi level depends much on the projection.", "These states are calculated without spin–orbit coupling, which would split Ba 5p and Te 5p."], "values": {"filled_shells": {"Ba 5p": {"electrons_per_atom": 6.0, "centre_eV": -14.67, "lower_mark_eV": -14.9, "upper_mark_eV": -14.0}, "La 5d": {"electrons_per_atom": 2.1, "centre_eV": null, "lower_mark_eV": null, "upper_mark_eV": -0.2}, "La 4f": {"electrons_per_atom": 0.2, "centre_eV": -2.66, "lower_mark_eV": -4.6, "upper_mark_eV": -0.1}, "Te 5s": {"electrons_per_atom": 1.8, "centre_eV": -11.89, "lower_mark_eV": -12.5, "upper_mark_eV": -11.7}, "Te 5p": {"electrons_per_atom": 5.0, "centre_eV": -3.58, "lower_mark_eV": -4.5, "upper_mark_eV": -2.9}}, "states_at_the_fermi_level_per_eV_per_atom": 0.4, "mean_states_per_eV_per_atom_in_ranges_from_the_fermi_level": {"−1.5 to 0 eV": 0.11, "−0.3 to 0 eV": 0.32, "0 to 0.3 eV": 0.53, "0 to 1.5 eV": 1.98}, "shares_at_the_fermi_level_percent": {"La 5d": 42, "Ba 5d": 33, "La 4f": 7, "Sr 4d": 6, "Te 5p": 6, "the rest": 5}, "states_at_the_fermi_level_per_eV_per_atom_of_its_element": {"Ba 5d": 0.53, "Sr 4d": 0.31, "La 5d": 1.0, "La 4f": 0.16, "Te 5s": 0.002, "Te 5p": 0.047}}, "structure": {"cell": {"a": 8.213, "b": 14.219, "c": 8.328, "beta": 109.16}, "sites": [["Ba", "2a", 0, 0, 0], ["Ba", "4g", 0, 0.3348, 0], ["Sr", "2d", 0, 0.5, 0.5], ["La", "4h", 0, 0.1669, 0.5], ["Te", "4i", 0.2395, 0, 0.73], ["Te", "8j", 0.2458, 0.3315, 0.7316]], "relaxed_in": "r²SCAN+rVV10", "starting_structure": "a calculated one from the Alexandria database"}, "ground_state": {"method": "r²SCAN+rVV10", "program": "our DFT code", "energy_above_hull_meV_per_atom": 28, "magnetic_order": "none"}, "notes_on_the_results": {"notes": ["Part of La 5d lies far down, among the s bands, which pull its lower mark down to −9.0 eV, and can pull its centre too, which comes out at −3.35 eV, so neither is given as a value.", "Within 1.5 eV of the Fermi level the density of states, per eV and atom and averaged over about 0.1 eV, is highest (7.13) at +1.05 eV. It stays above half of that from +0.88 to +1.18 eV. Unaveraged, it is under 0.002, as in a gap or a very light band, from about −2.44 to −0.79 eV."]}, "run_times": {"this_property": ["Our DFT code, r²SCAN+rVV10 single point with density of states, 2 runs (12 atoms, 5×5×5 k-mesh, 900-point k-mesh for the density of states): 79 to 87 s each on 16 vCPUs (AMD EPYC).", "Of these, the runs added for the analysis of the shells (methods run: r²SCAN+rVV10) used 23 vCPU-minutes.", "Of these, the runs added for the analysis of the Fermi level (methods run: r²SCAN+rVV10) used 21 vCPU-minutes.", "A calculation may also rest on runs that weren't added for it."]}}